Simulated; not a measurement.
{"conductor": "RhAl (CsCl type)", "boundary": "Σ33 (714)[11-2] symmetric tilt boundary", "disorientation_deg": 33.6, "series": ["The resistance of grain boundaries in RhAl (CsCl type): symmetric tilt about [11-2]", "The resistance of the Σ33 (714)[11-2] symmetric tilt boundary in cubic conductors"], "method": "Landauer transmission at zero bias between two semi-infinite perfect crystals, from plane-wave PAW DFT in our DFT code, in r²SCAN, PBEsol and LAK (the meta-GGA of Lebeda, Aschebrock and Kümmel), all on one structure. The junction's potential comes from a slab of 262 atoms, with about 15 Å or more of each crystal, k-points that span 57 Å or more, Fermi–Dirac occupations at 300 K and no search for lower electronic states. Each crystal's potential comes from a bulk run of its own. The plane waves fade out smoothly around 450 eV in r²SCAN, 360 eV in PBEsol and 570 eV in LAK. The conductance per area, G, is averaged over the electrons' energies at 300 K, with the atoms at rest, and is summed over 505 inequivalent k-points in r²SCAN, which the program refined. With G₁ and G₂ the perfect crystals' ballistic conductances, the specific resistance is 1/G − (1/G₁ + 1/G₂)/2, a formula that takes the arriving electrons' directions to be randomised. 1 fΩ m² is 10⁻¹⁵ Ω m². In r²SCAN, PBEsol and LAK we left out the program's second self-consistent run, at 300 K and on refined k-points.", "structure_found_by": "The clean boundary is flat, ordered and at 0 K. 497 trials on interatomic potentials, ranked by the learned potential PET-MAD, proposed its forms, at the crystal's own composition. r²SCAN relaxed the best in a periodic bicrystal, whose boundaries are about 13 Å apart, and this is the lowest that ended soundly, or the simplest that ties with it. It was then set between two perfect crystals at r²SCAN's lattice, which were held at the offset of that bicrystal's grains, and r²SCAN relaxed the 18 Å between them again, in a slab with about 7 Å or more of each.", "tests": "On 15 ordered grain boundaries in 11 conductors, 25 Å of each crystal in the slab changed the resistance by at most 0.5%. Relaxing a region about 10 Å thicker around each of those boundaries changed its resistance by at most 2%. As a second code, SIESTA with TBtrans repeated 200 of our smaller ordered boundaries in PBEsol, on the same structures and by the same formula. Of those, 95 had a guest, and 183 were drawn at random. It gave no result on 2 more. Our DFT code's whole resistance differed from SIESTA's by a median 1.3%, and by at most 20%.", "lab_check": "We found no usable measurement of the resistance of a boundary or fault in such a compound. On elemental metals' clean boundaries this method missed its lab check, as in earlier studies, since real polycrystals resisted up to several times as much.", "doubts": ["Some of these results are doubtful; see the notes after them."], "results": {"r²SCAN": {"specific_resistance_fOhm_m2": 3.72, "conductance_per_fOhm_m2": 0.1654, "perfect_crystal's_ballistic_conductance_per_fOhm_m2": 0.43, "percent_of_channels_reflected": 61.6, "program's_estimate_of_the_k_sum's_error_in_the_conductance_percent": 0.9}, "PBEsol": {"specific_resistance_fOhm_m2": 3.51, "conductance_per_fOhm_m2": 0.1729, "perfect_crystal's_ballistic_conductance_per_fOhm_m2": 0.44, "percent_of_channels_reflected": 60.7, "program's_estimate_of_the_k_sum's_error_in_the_conductance_percent": 0.8}, "LAK": {"specific_resistance_fOhm_m2": 4.1, "conductance_per_fOhm_m2": 0.1537, "perfect_crystal's_ballistic_conductance_per_fOhm_m2": 0.416, "percent_of_channels_reflected": 63.0, "program's_estimate_of_the_k_sum's_error_in_the_conductance_percent": 0.9}}, "range_across_methods_as_percent_of_their_mean": 15.6, "resistivity_that_one_such_boundary_across_a_line_every_10_nm_would_add_uOhm_cm": {"r²SCAN": 37.2, "PBEsol": 35.1, "LAK": 41.0}, "copper_calculated_likewise": {"boundary": "Σ5 (210)[001] symmetric tilt boundary", "specific_resistance_fOhm_m2": {"r²SCAN": 0.142, "PBEsol": 0.14, "LAK": 0.146}, "this_boundary's_over_that": {"r²SCAN": 26, "PBEsol": 25, "LAK": 28}}, "the_boundary": {"about": "In r²SCAN, for the clean boundary in the periodic bicrystal. A bond joins unlike atoms within 3.22 Å. An atom is disturbed if its neighbours lie, as a root mean square, over a tenth of the shortest bond from their places in either grain.", "lattice_constants_A": [2.979, 2.979, 2.979], "energy_J_m2": 1.673, "excess_volume_A3_per_A2": 0.46, "repeat's_area_A2": 72.1, "the_boundary's_plane_is": "no mirror or glide plane", "disturbed_atoms_per_nm2": 38.8, "net_bonds_missing_per_nm2": 13.9, "shortest_distances_A": {"bicrystal": {"Al–Al": 2.59, "Al–Rh": 2.39, "Rh–Rh": 2.59}, "bulk": {"Al–Al": 2.98, "Al–Rh": 2.58, "Rh–Rh": 2.98}}}, "its_electrons": {"method": "r²SCAN", "percent_reflected_at_0.15_eV_below_the_Fermi_level_at_it_and_0.15_eV_above": [63, 61, 62], "least_and_most_Bader_charge_e": {"between_the_crystals": {"Al": [1.76, 2.15], "Rh": [-2.56, -1.7]}, "in_the_lower_crystal": {"Al": 2.15, "Rh": -2.15}}}, "structure": {"repeat_in_the_plane_A": [[7.2959, 0.0, 0.0], [0.0, 9.8787, 0.0]], "lower_crystal": {"fills_the_heights_below_A": 3.35, "vectors_A": [[7.2959, 0.0, 0.0], [0.0, 9.8787, 0.0], [1.216, 2.6942, 0.3666]], "atoms_A": [["Rh", 1.128, 7.647, 6.466], ["Al", 1.128, 8.994, 8.666]]}, "atoms_between_A": [["Al", 5.995, 0.91, 3.532], ["Rh", 5.993, 5.849, 3.54], ["Al", 7.209, 3.6, 3.895], ["Rh", 7.212, 8.542, 3.9], ["Al", 1.131, 6.294, 4.266], ["Rh", 1.135, 1.356, 4.262], ["Al", 2.351, 8.986, 4.633], ["Rh", 2.352, 4.047, 4.629], ["Al", 3.575, 1.807, 5.006], ["Rh", 3.568, 6.744, 5.001], ["Al", 4.786, 4.497, 5.379], ["Rh", 4.781, 9.44, 5.357], ["Al", 5.998, 7.191, 5.744], ["Rh", 6.006, 2.25, 5.73], ["Al", 7.214, -0.005, 6.103], ["Rh", 7.21, 4.94, 6.081], ["Rh", 1.139, 7.639, 6.45], ["Al", 1.142, 2.694, 6.466], ["Al", 2.358, 5.38, 6.822], ["Rh", 2.365, 0.454, 6.817], ["Rh", 3.588, 3.145, 7.198], ["Al", 3.587, 8.099, 7.222], ["Rh", 4.781, 5.839, 7.569], ["Al", 4.807, 0.912, 7.603], ["Rh", 5.999, 8.533, 7.917], ["Al", 5.997, 3.58, 7.984], ["Al", 7.202, 6.251, 8.276], ["Rh", 7.237, 1.33, 8.271], ["Rh", 1.147, 4.039, 8.602], ["Al", 1.155, 8.996, 8.665], ["Rh", 2.365, 6.722, 8.971], ["Al", 2.404, 1.782, 9.027], ["Rh", 3.621, 9.425, 9.398], ["Al", 3.608, 4.506, 9.484], ["Rh", 4.819, 2.227, 9.809], ["Al", 4.769, 7.162, 9.912], ["Rh", 5.998, 4.949, 10.133], ["Al", 5.98, -0.006, 10.197], ["Rh", 7.227, 7.592, 10.393], ["Al", 7.25, 2.606, 10.451], ["Rh", 1.234, 0.43, 10.83], ["Al", 1.219, 5.413, 10.838], ["Rh", 2.388, 3.117, 11.065], ["Al", 2.4, 8.057, 11.073], ["Rh", 3.526, 5.805, 11.761], ["Al", 3.497, 0.982, 12.204], ["Rh", 4.703, 8.49, 12.196], ["Al", 4.793, 3.563, 12.378], ["Rh", 6.1, 1.29, 12.388], ["Al", 7.262, 8.906, 12.396], ["Rh", 0.048, 3.994, 12.404], ["Al", 6.112, 6.223, 12.413], ["Al", 2.634, 7.95, 13.648], ["Rh", 2.537, 3.11, 13.651], ["Al", 1.527, 5.417, 13.775], ["Rh", 1.389, 0.371, 13.873], ["Al", 0.12, 2.556, 14.31], ["Rh", 0.149, 7.532, 14.362], ["Al", 6.139, 9.851, 14.587], ["Rh", 6.183, 4.957, 14.686], ["Al", 4.973, 7.149, 14.883], ["Rh", 4.979, 2.228, 14.956], ["Al", 3.798, 4.495, 15.257], ["Rh", 3.789, 9.365, 15.35], ["Al", 2.579, 1.744, 15.692], ["Rh", 2.567, 6.68, 15.789], ["Al", 1.338, 8.955, 16.071], ["Rh", 1.354, 4.006, 16.136], ["Rh", 0.122, 1.298, 16.478], ["Al", 0.11, 6.221, 16.484], ["Al", 6.183, 3.552, 16.776], ["Rh", 6.185, 8.508, 16.835], ["Al", 4.975, 0.885, 17.139], ["Rh", 4.965, 5.813, 17.213], ["Al", 3.761, 8.072, 17.534], ["Rh", 3.772, 3.112, 17.565], ["Rh", 2.538, 0.428, 17.93], ["Al", 2.541, 5.349, 17.933], ["Al", 1.328, 2.671, 18.273], ["Rh", 1.313, 7.617, 18.318], ["Rh", 0.1, 4.909, 18.674], ["Al", 0.099, 9.848, 18.653], ["Al", 6.177, 7.163, 19.012], ["Rh", 6.19, 2.217, 19.023], ["Al", 4.966, 4.466, 19.375], ["Rh", 4.961, 9.413, 19.391], ["Al", 3.753, 1.777, 19.742], ["Rh", 3.745, 6.719, 19.762], ["Al", 2.53, 8.964, 20.12], ["Rh", 2.531, 4.02, 20.129], ["Al", 1.309, 6.267, 20.489], ["Rh", 1.314, 1.329, 20.492], ["Al", 0.094, 3.568, 20.854], ["Rh", 0.089, 8.516, 20.866], ["Al", 6.172, 0.883, 21.22], ["Rh", 6.173, 5.819, 21.218], ["Al", 4.956, 8.068, 21.59], ["Rh", 4.957, 3.126, 21.581]], "upper_crystal": {"fills_the_heights_above_A": 21.771, "vectors_A": [[-7.2959, 0.0, 0.0], [0.0, -9.8787, 0.0], [-1.216, -2.6942, 0.3666]], "atoms_A": [["Rh", 6.168, 2.232, 19.022], ["Al", 6.168, 0.885, 21.221]]}}, "notes_on_the_results": {"doubts": ["In the transmission's longer slab r²SCAN leaves a force of 0.12 eV/Å on a relaxed atom."]}, "run_times": ["r²SCAN relaxation between two leads, in our DFT code (174 atoms): 202 s on 32 vCPUs (AMD EPYC).", "r²SCAN transmission in our DFT code (262 atoms): 5,092 s on 32 vCPUs (AMD EPYC).", "PBEsol transmission in our DFT code (262 atoms): 4,135 s on 32 vCPUs (AMD EPYC).", "LAK transmission in our DFT code, in which at least one calculation stopped for want of memory: 861 s on 32 vCPUs (AMD EPYC).", "LAK transmission in our DFT code (262 atoms): 460 s on one H100."]}